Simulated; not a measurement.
{"property": "formation energy and charge levels of a defect in a 2D semiconductor or insulator", "host": "monolayer GaTe (GaSe type)", "formula": "GaTe", "defect": "Se on a site of Te", "symbol": "Se_Te", "series": ["Atoms on a site of Te, in monolayer GaTe, with what is put in changing", "Monolayers with Se on the site of an anion, with the host changing"], "method": "Plane-wave PAW DFT in our DFT code, on a free-standing monolayer that repeats only in its plane, with no symmetry and no vibrations. r²SCAN+rVV10 made 66 rough relaxations in a cell of 36 sites at one k-point, from different sites, remade bonds, random moves and net spins, and from the lowest neutral shapes among 120 relaxations in a learned potential. The search had no starts from the learned potential PET-MAD. In 3,051 other cases its starts gave a neutral form over 0.1 eV (4% of a typical gap) below the other first starts' in 1.0%, and such a form of another defect in 2.4%. That test covered only neutral states. r²SCAN+rVV10 relaxed the lowest few at each charge in the main cell of 144 sites at Γ, and HSE06, which has no dispersion here, relaxed the lowest few of those, and each charge's shape at the next. r²SCAN+rVV10 also tried HSE06's lowest. rev-vdW-DF2 relaxed only r²SCAN+rVV10's lowest, or failing that HSE06's. Each of these three functionals has its own lattice, which is held. Forces were brought under 0.025 eV/Å. The charges from −2 to +2 were tried. The screened hybrid is a single point on HSE06's structure. It is r²SCAN with a share of exact exchange that follows the sheet's calculated screening, from 11% at short range to 100% at long range. Spin–orbit coupling is only in the values that name it, which are single points with any moment along the normal. Each listed charge's lowest state in the main cell was tested by our DFT code's search for lower electronic states. A charged cell is corrected to a lone defect by our own form of the dielectric-slab correction (after Komsa and others, Phys. Rev. X 4, 031044), with r²SCAN+rVV10's static polarisabilities and the far atoms' potentials.", "lab_check_and_known_error": "This kind missed its lab check for levels, sites and ionisation energies, and passed it for the type of doping. The levels were measured by tunnelling in Mo and W dichalcogenides on substrates, while these sheets are free, and are themselves uncertain by 0.1 to 0.35 eV. With spin–orbit shifts added, HSE06's one-electron levels missed 21 measured depths by 0.30 eV on average (14% of the gap, against a mark of 10%), mostly by being shallower, and ordered 87% of clearly different pairs rightly. Its charge transition levels missed 12 by 0.29 eV (15%), the screened hybrid's by 0.27 (14%), and both ordered only 55% rightly. HSE06 had the measured type of doping in 24 of 26 cases, and the site, shape or spin in 10 of 14, some of them measured on thicker crystals, and two hosts' ionisation energies missed by 3% on average. Before doubtful measurements were set aside those were 25 of 29, 10 of 15 and, for three hosts, 6%. No formation energy was checked against a measurement. In r²SCAN+rVV10, and mostly in Mo and W dichalcogenides, a cell about twice as large moved formation energies and levels by 0.02 eV on average (under 1% of the mean energy or gap), though a shallow carrier's can move by 0.2. In that functional VASP repeated 49 formation energies to 0.02 eV on average (0.7% of their mean size), and 99 levels to under 0.01 eV (0.3% of the gap). In 59 cases from across this kind, a search with three times the starts found an HSE06 state that was over 0.1 eV lower (4% of a typical gap) at 10 of 195 charges, by up to 0.85 eV, though at none in a Mo or W dichalcogenide.", "definitions": "A defect counts as named while its guests stay near their sites and no other atom leaves its own by most of a bond. Other defects of the same atoms, such as swaps, weren't searched in full. Charge transition levels are thermodynamic, between the lowest shapes and spins found at each charge, and include the weakly screened energy of charging a sheet in vacuum. Of the band gaps, only the screened hybrid's and G₀W₀'s have that energy too, so a level just beyond another method's edge (a negative depth) can be inside a free sheet's gap. The screened hybrid's depths can be a few tenths of an eV too large, as its gap is mostly wider than G₀W₀'s and lacks spin–orbit coupling. A substrate or a dielectric would narrow the gap, and make donors and acceptors shallower. A carrier spreads over the cell if its mean weight on the outer half of the atoms is over 60% of that on all. A charge that is only such a carrier isn't counted, and a method that doesn't hold a charge has no value for its levels. A defect that is positive at mid-gap acts as a donor, and one that is negative as an acceptor, while a neutral one may still be a deep trap. There two charges are given where a level lies within 0.1 eV, and a neutral defect's spread carrier counts as given up. The screening length is 2π times the in-plane polarisability. One-electron levels are Kohn–Sham eigenvalues above that method's valence band, aligned by the far atoms with no charge correction. They're among the ten bands on either side of the last filled one, less those that spread over the cell. Without spin or spin–orbit coupling each holds two electrons. HSE06's solid reservoirs have r²SCAN+rVV10's cells, which are scaled to its own minimum unless they hold layers, chains or molecules. In a limit that is rich in one of the host's elements, the monolayer sets the other's, and no further compound is considered. A method in which the monolayer is unstable against its elements has no such limits. Heights count from the bent sheet, and nearest atoms are in Å from the defect's middle, with z along the normal. Moments are Hirshfeld's. A small v is a vacancy.", "notes": ["At the charge +2, r²SCAN+rVV10 didn't hold a further hole at the defect.", "At the charge -1, r²SCAN+rVV10 didn't hold a further electron at the defect.", "In r²SCAN+rVV10 the level to the charge -2 lies well inside the conduction band, and isn't listed.", "In the screened hybrid the charge +1 isn't listed as stable, since it's the lowest only at Fermi levels where the perfect sheet itself traps carriers, or within 0.05 eV of those."], "host_values": {"lattice_constants_Å": {"HSE06": [4.091], "r²SCAN+rVV10": [4.064], "rev-vdW-DF2": [4.107]}, "bonds_in_HSE06_Å": {"Ga–Ga": [2.45], "Ga–Te": [2.67]}, "band_gap_eV": {"HSE06": 2.17, "screened hybrid": 2.83, "r²SCAN+rVV10": 1.85, "rev-vdW-DF2": 1.45, "r²SCAN+rVV10 with spin–orbit coupling": 1.71, "G₀W₀ from r²SCAN, on HSE06's structure": 2.87}, "valence_band_from_the_vacuum_eV": {"HSE06": -5.73, "screened hybrid": -6.09, "r²SCAN+rVV10": -5.54, "rev-vdW-DF2": -5.5, "r²SCAN+rVV10 with spin–orbit coupling": -5.41}, "static_screening_length_in_r²SCAN+rVV10_Å": 44.5, "carriers_trapped_by_the_perfect_sheet": {"about": "In the same cells and methods, the sheet with no defect was searched for a pair of holes or of electrons that traps itself, from joined atoms and broken bonds, and in HSE06 for a single carrier, from a few distortions. A positive depth means that they are lower trapped than in the band, and a negative one that the state is metastable. No barrier to trapping was calculated, and none of this was checked against a measurement.", "states": [{"carriers": "a hole", "structure_in_HSE06": "No bond is made or broken. The largest moment is 0.07 μB, on Te.", "transition": "(+1/0)", "above_the_valence_band_eV": {"HSE06": -0.29, "screened hybrid": 0.07}}]}, "formation_energy_eV_per_formula_unit": {"HSE06": -0.93, "r²SCAN+rVV10": -0.72, "rev-vdW-DF2": -0.58}}, "formation_energy_when_neutral_eV": {"from solid Se (P3_121) and solid Te (P3_121)": {"HSE06": -0.41, "r²SCAN+rVV10": -0.46, "rev-vdW-DF2": -0.42}, "on the two limits": "They are lower bounds, since a guest's own compounds with the host's elements may form first, which can raise them by several eV.", "Ga-rich, with Se from solid Se (P3_121)": {"HSE06": -1.34, "r²SCAN+rVV10": -1.18, "rev-vdW-DF2": -0.99}, "Te-rich, with Se from solid Se (P3_121)": {"HSE06": -0.41, "r²SCAN+rVV10": -0.46, "rev-vdW-DF2": -0.42}}, "charge_with_the_Fermi_level_at_mid_gap": {"HSE06": "0", "screened hybrid": "0", "r²SCAN+rVV10": "0", "rev-vdW-DF2": "0"}, "charges_stable_within_the_gap": {"HSE06": [0], "screened hybrid": [0]}, "charge_transition_levels": [{"transition": "(+1/0)", "from_the_vacuum_eV": {"HSE06": -6.02, "screened hybrid": -6.03}, "above_the_valence_band_eV": {"HSE06": -0.29, "screened hybrid": 0.06}, "below_the_conduction_band_eV": {"HSE06": 2.47, "screened hybrid": 2.78}, "notes_on_the_results": {"caution": ["In HSE06 and the screened hybrid the perfect sheet's own level for trapped holes is deeper than this one or within 0.2 eV of it, so in this step the defect holds them little better, if at all."]}}], "agreement_of_the_methods": "HSE06, r²SCAN+rVV10 and rev-vdW-DF2 agree on the sign of the formation energy from the elements, and span 0.05 eV, or 11% of the largest. HSE06, screened hybrid, r²SCAN+rVV10 and rev-vdW-DF2 agree on its charge at mid-gap. From the vacuum, the 2 functionals' (+1/0) levels span 0.01 eV, or 0% of HSE06's gap.", "states": [{"charge": 1, "method": "HSE06", "net_spin_μB": 1, "structure": "One Se lies 0.30 Å inwards from a site of Te, with 3 Ga at 2.48 and 2.50 (×2) Å.", "largest_moments_μB": ["Te 0.07", "Se 0.06", "Te 0.06", "Te 0.05", "Te 0.05"], "Bader_charges_e": ["Se -0.77"], "one_electron_levels_in_the_gap_eV": {"HSE06": ["0.08: down, empty, 58% on Te, 36% on Ga, 6% on Se"]}, "charge_correction_eV": 0.65, "nearest_atoms": ["Se 0.00 0.00 2.14", "Ga 0.00 -2.29 1.17", "Ga 1.99 1.15 1.17", "Ga -1.99 1.15 1.17", "Te 2.03 -3.51 2.38", "Te 4.05 0.00 2.41", "Te -2.03 -3.51 2.39", "Te -2.02 3.50 2.43", "Te 2.02 3.50 2.43", "Te -4.05 -0.01 2.42"]}, {"charge": 0, "method": "HSE06", "net_spin_μB": 0, "structure": "One Se lies 0.21 Å inwards from a site of Te, with 3 Ga at 2.50 Å.", "Bader_charges_e": ["Se -0.80"], "one_electron_levels_in_the_gap_eV": {"HSE06": [], "r²SCAN+rVV10 with spin–orbit coupling": []}, "nearest_atoms": ["Se 0.00 0.00 2.23", "Ga 0.00 -2.26 1.17", "Ga -1.96 1.13 1.16", "Ga 1.96 1.13 1.16", "Te 2.02 -3.49 2.44", "Te 4.03 0.00 2.44", "Te -4.03 0.00 2.44", "Te -2.02 -3.49 2.44", "Te -2.01 3.49 2.44", "Te 2.02 3.49 2.44"]}], "run_times": ["r²SCAN+rVV10 single point in our DFT code (36 atoms): 15 s on 4 vCPUs (AMD EPYC).", "r²SCAN+rVV10 rough relaxations of the search, up to eight in turn, in our DFT code, 15 runs (36 atoms): 20 to 884 s each on 4 vCPUs (AMD EPYC, AMD EPYC 9755).", "relaxations with a learned potential, and not DFT (36 atoms): 5 s on one shared H100.", "r²SCAN+rVV10 single point in our DFT code, 3 runs (144 atoms): 76 to 170 s each on 16 vCPUs (AMD EPYC, AMD EPYC 9755).", "r²SCAN+rVV10 relaxation in our DFT code, 8 runs (144 atoms): 203 to 616 s each on 16 vCPUs (AMD EPYC 9755, Intel Xeon 6975P-C, Intel Xeon Platinum 8488C).", "r²SCAN+rVV10 relaxation in our DFT code, in which at least one calculation stopped for want of memory (144 atoms): 463 s on 16 vCPUs (AMD EPYC 9755).", "r²SCAN+rVV10 relaxation in our DFT code (144 atoms): 21 s on one H100.", "HSE06 single point in our DFT code (144 atoms): 19 s on one H200.", "HSE06 relaxation in our DFT code, 3 runs (144 atoms): 15 to 25 s each on one H100.", "HSE06 search for a lower electronic state in our DFT code, 2 runs (144 atoms): 50 to 63 s each on one H100.", "screened hybrid single point in our DFT code (144 atoms): 62 s on one H200.", "screened hybrid single point with a search for a lower electronic state in our DFT code, 2 runs (144 atoms): 81 to 194 s each on one H100.", "rev-vdW-DF2 single point in our DFT code (144 atoms): 58 s on 16 vCPUs (AMD EPYC).", "rev-vdW-DF2 relaxation with a search for a lower electronic state in our DFT code, 2 runs (144 atoms): 103 to 705 s each on 16 vCPUs (AMD EPYC 9755, Intel Xeon 6975P-C).", "r²SCAN+rVV10 search for a lower electronic state in our DFT code, in which at least one calculation stopped for want of memory (144 atoms): 487 s on 16 vCPUs (AMD EPYC 9755).", "r²SCAN+rVV10 search for a lower electronic state in our DFT code (144 atoms): 17 s on one H100.", "r²SCAN+rVV10 spin–orbit single point in our DFT code (144 atoms): 23 s on one H200.", "r²SCAN+rVV10 spin–orbit single point with a search for a lower electronic state in our DFT code (144 atoms): 22 s on one H100."]}